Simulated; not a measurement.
{"formula": "Cs2AuF4", "space_group": "P4/mmm", "property": "orbital make-up of the electronic states", "method": {"name": "r²SCAN, with Löwdin's projections of the states", "program": "our DFT code", "known_error": "In our tests on 61 crystals, our DFT code and VASP agreed within 0.05 eV on a centre and 1 point on a share nine times in ten, but another choice of orbitals often changes a share by 10 to 60% of itself, and typically moves a centre by 0.1 eV, or by 0.3 for an early metal's d and 0.7 for a metal's p."}, "notes": ["Our DFT code projects the states on free atoms' orbitals, made orthogonal by Löwdin's method, and our own script averages over energy, so counts and shares are approximate.", "A shell's centre is the mean energy of the middle 80% of its filled states, over all its element's atoms, and its marks are the means around their 10% and 90% points. Its count includes its share of the bonds, so a formally empty shell has one too.", "What a shell has below the lowest energy that is counted, as in the 2s bands of N, O and F, is left out, so its count can be short.", "Energies are from the valence-band top, and states are counted down to −12 eV, or −17 for Cs 5p. A shell may have gaps between its marks, so its centre is a mean and needn't be a level. Weight in a distant band can pull a mark far out, and the centre too.", "The shares of the highest filled and the lowest empty state are means over any states that are degenerate with them. Those within 0.3 eV can differ, since a flatter band nearby can outweigh that state.", "The rest of the states lies in shells that aren't named, such as most elements' outer s, or in no orbital, as between the atoms. Most metals' empty p shells aren't projected on, so their neighbours' counts and shares take in part of that weight.", "The empty d shell of Cs isn't projected on, so the other atoms' shares take in part of that weight.", "These states are calculated without spin–orbit coupling, which would split Au 5d and Cs 5p.", "The remaining notes are on the crystal's structure and ground state.", "r²SCAN can choose the wrong magnetic order, or give one to a crystal that really has none."], "caution": "The crystal's structure or ground state is in some doubt; see the notes after the results.", "values": {"filled_shells": {"Cs 5p": {"electrons_per_atom": 6.0, "centre_eV": -7.22, "lower_mark_eV": -7.6, "upper_mark_eV": -6.1}, "Au 5d": {"electrons_per_atom": 9.1, "centre_eV": -3.37, "lower_mark_eV": -5.8, "upper_mark_eV": -1.5}, "F 2p": {"electrons_per_atom": 5.7, "centre_eV": -3.76, "lower_mark_eV": -5.8, "upper_mark_eV": -2.2}}, "shares_within_0.3_eV_of_the_valence_band_top_percent": {"Au 5d": 49, "F 2p": 49, "the rest": 3}, "shares_within_0.3_eV_of_the_conduction_band_bottom_percent": {"Au 5d": 58, "F 2p": 39, "the rest": 3}, "shares_of_the_highest_filled_state_percent": {"F 2p": 49, "Au 5d": 49, "the rest": 3}, "shares_of_the_lowest_empty_state_percent": {"Au 5d": 58, "F 2p": 39, "the rest": 3}}, "structure": {"cell": {"a": 6.752, "c": 3.904}, "sites": [["Cs", "2e", 0, 0.5, 0.5], ["Au", "1a", 0, 0, 0], ["F", "4j", 0.2191, 0.2191, 0]], "relaxed_in": "r²SCAN", "starting_structure": "a calculated one from the Alexandria database"}, "ground_state": {"method": "r²SCAN", "program": "our DFT code", "energy_above_hull_meV_per_atom": 39, "magnetic_order": "antiferromagnetic"}, "notes_on_the_results": {"notes": ["The highest energy at which Cs 5p holds most of the states is −6.57 eV, with no empty range between that and the next filled states.", "The remaining notes are on the crystal's structure and ground state.", "Learned potentials relaxed some other structures of this formula and put them higher, and DFT didn't calculate them, so one may still be lower.", "Without a U, the gap in r²SCAN of a compound with moments on an open d shell can be several times too narrow."]}, "run_times": {"this_property": ["Our DFT code, r²SCAN single point with density of states (14 atoms, 4×4×4 k-mesh, 9×9×9 k-mesh for the density of states, spin-polarised): 19 s on 16 vCPUs (Intel Xeon)."]}}